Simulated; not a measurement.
{"formula": "WSe2", "space_group": "P6_3/mmc", "property": "point defect", "of": {"defect": "interstitial P"}, "method": {"name": "r²SCAN+rVV10 supercell at one k-point, searched from several starting structures in PBEsol, corrected for its size, and set against HSE06's band edges, with the energies of the states that are stable or nearly so from a larger supercell of 114 atoms", "program": "VASP 6.6.1, with our DFT code for the band edges and the permittivity, and pydefect 0.10.1 for the correction", "known_error": "This sort of defect wasn't checked systematically, but donors' levels deeper than 0.1 eV were 0.4 eV from measured ones on average, and anion vacancies' 0.6 eV; formation energies were 0.5 eV off for Schottky and Frenkel pairs, nearly all in halides, and a like calculation of neutral oxygen vacancies was 0.8 eV off; those tests had no larger supercell."}, "notes": ["Charges from +1 to −3 were calculated, in a supercell of 54 atoms whose images lie 9.9 Å apart. There, at one mean-value k-point, away from Γ, VASP relaxed 20 defect structures with PBEsol, and then, with r²SCAN+rVV10, the best at each charge that the defect held. A relaxation stops, often at its first step in the second functional, once it is predicted to gain under 4 meV more in the first or 8 meV in the second, and that gain is counted. One that runs out of steps may have up to 50 meV left. The size correction (after Kumagai and Oba) uses a static permittivity of 6.4 to 14.6 by axis.", "The remaining notes are on the crystal's structure and ground state.", "The gap in r²SCAN+rVV10 is typically 20 to 30% too narrow, by our tests."], "caution": "Some of these results are doubtful; see the notes after them.", "structure": {"cell": {"a": 3.3, "c": 13.149}, "sites": [["W", "2c", "1/3", "2/3", 0.25], ["Se", "4f", "1/3", "2/3", 0.6233]], "relaxed_in": "r²SCAN+rVV10", "starting_structure": "a measured one from the Crystallography Open Database"}, "values": {"host_band_gap_eV": 1.5, "stable_charges": [1, 0, -1], "transition_levels": [{"charges": "+1/0", "above_valence_band_eV": 0.03, "below_conduction_band_eV": 1.47}, {"charges": "0/-1", "above_valence_band_eV": 0.23, "below_conduction_band_eV": 1.27}], "formation_energy_with_fermi_level_at_valence_band_top_eV": {"+1": 3.02, "0": 3.05, "-1": 3.28}, "formation_energy_with_fermi_level_in_mid_gap_eV": 2.53, "growth_for_these_energies": {"favours_the_defect": "most", "chemical_potentials_from_elements_at_0_K_eV": {"P": 0.0}, "in_equilibrium_with": ["elemental P"]}, "unpaired_electrons": {"+1": 0, "0": 1, "-1": 0}}, "ground_state": {"method": "r²SCAN+rVV10", "program": "our DFT code", "energy_above_hull_meV_per_atom": 0, "magnetic_order": "none"}, "notes_on_the_results": {"notes": ["Aligned by the mean electrostatic potential, HSE06's valence-band top lies 0.18 eV below r²SCAN+rVV10's, and its conduction-band bottom 0.20 eV above r²SCAN+rVV10's, whose gap is 1.12 eV with the supercell's settings. These values leave out spin–orbit coupling, which narrows the ground state's gap by 0.08 eV. Unless it is said below, a deep level stays put while those edges move, so its depth changes by that edge's shift.", "With r²SCAN+rVV10, VASP also relaxed the states that are stable or nearly so in a larger supercell, of 114 atoms whose images lie 14.4 Å apart, and corrected them likewise. That changed their energies by −0.02 eV at +1, −0.05 eV at 0 and −0.04 eV at −1. The results include those changes, while the structures, the relaxation that follows a capture and any other state's energy are the first cell's. Counting from the valence-band top, the first cell alone gave (+1/0) at 0.06 eV; (0/−1) at 0.22 eV.", "At a charge of 0 the hole has a wide orbital made of the band's own states, so that hole's energy is counted from the valence-band top, and moves with it from r²SCAN to HSE06.", "At a charge of −1, it has 1 Se at 2.06 Å and 3 W at 2.35 Å, and one Se atom has moved 1.2 Å away from it. At a charge of 0, with one unpaired electron and 53% of the atoms' spin on one Se and one W, it has 1 Se at 2.08 Å and 3 W at 2.33 to 2.37 Å, and one Se atom has moved 1.3 Å away from it. At a charge of +1, it has 1 Se at 2.08 Å and 3 W at 2.29 to 2.46 Å, and one Se atom has moved 1.2 Å away from it.", "The following capture's numbers are only for information, and aren't settled, since a carrier has a wide orbital, which so small a cell confines. At a charge of 0 the defect can capture an electron from the conduction-band bottom, which frees 1.27 eV. The atoms then move, by 2.5 amu^½ Å in mass-weighted distance, and give 0.07 eV to phonons, so the emission peaks at 1.20 eV. They relax too little within the cell for the phonons' energy to be told from noise, but by a classical estimate the band is 0.14 eV wide at half its height at 300 K. As it came, that energy is 33 meV, for a Huang–Rhys factor of 2.1, which is only for information. The two states' parabolas cross 5.1 eV up, which is the classical barrier to capture without light. Any error in HSE06's gap passes into these energies.", "At a charge of −1 at least one starting structure didn't settle, or rearranged the whole cell, and is left out.", "With the Fermi level at the valence-band top, the formation energy is 7.34 eV at a charge of −2 and 8.98 eV at −3. By these runs those charges are never stable, and in a larger cell the defect may not keep them.", "The level (+1/0) lies so near the valence-band top that the charge +1 may not be stable. The charge 0 is stable by only 0.10 eV, which is within this method's error, so it may not be stable at all. Each charge's spin was chosen at a k-point that splits degenerate levels, and in PBEsol unless another came close there, so a higher one may be the true one. Only its likeliest places were calculated, so a lower one may have been missed. Only the nearest neighbours are listed, so longer bonds may be left out.", "The functionals r²SCAN+rVV10, HSE06 and DD-RSH-CAM agree that this defect can turn negative (an acceptor level), but not on whether it can also turn positive (a donor level): in r²SCAN+rVV10 it is stable at a charge of +1, 0 and −1; in HSE06 and DD-RSH-CAM at 0 and −1. A level counts here however deep it is, and needn't dope the crystal. The one level that can be compared is (0/−1): r²SCAN+rVV10, HSE06 and DD-RSH-CAM put it 15%, 28% and 30% of the way up their gaps, and differ by 15% of the gap. These results aren't independent: each hybrid starts from r²SCAN+rVV10's structures and spins and tries no other charge, and r²SCAN+rVV10 takes HSE06's band edges.", "Across a series of dopants between the atoms in this crystal, r²SCAN+rVV10, HSE06 and DD-RSH-CAM mostly agree on the trend of the levels that all three give as values. Among 8 dopants, 18 pairs of those levels have the same charges and lie at least 5% of the gap apart in some functional, and all three put 17 of these pairs in the same order. That leaves out any level that one of them doesn't settle, on which they may agree less. On whether a dopant can turn positive, negative, both or neither anywhere in the gap, they agree for 10 of the 11 whose stable charges all three give."]}, "run_times": {"this_property": ["Our DFT code, r²SCAN single point, 2 runs (6 atoms): 4 s (363 k-points) and 6 s (98 k-points) on 4 vCPUs.", "Our DFT code, r²SCAN single point with band energies, 3 runs (6 atoms): from 4 s (98 k-points, bands at 27 k-points) to 15 s (243 k-points, bands at 4 k-points) on 4 vCPUs, summing to 28 s.", "Our DFT code, HSE06 single point with band energies (6 atoms, 128 k-points, bands at 3 k-points): 21 s on 16 vCPUs (AMD EPYC).", "Our DFT code, r²SCAN DFPT Γ-point phonons, permittivity and Born charges with their ground state (6 atoms, 128 k-points, further k-points of its own for the field's response): 44 s on 4 vCPUs (AMD EPYC 9R45).", "pydefect, finite-size charge corrections, 26 runs: 2 to 4 s each on 4 vCPUs, summing to 66 s.", "Its runs, timed or not, include those on the perfect crystal, and any on an element, but not those behind its hull of competing phases."]}}